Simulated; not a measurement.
{"title": "HCl replacing CH₃ on (*O)₃Si(CH₃), on amorphous SiO₂ with 4.1 Si–CH₃ per nm², at site 1", "sort": "exchange of an end group", "process": "chemical etching, by neutral molecules or atoms in a vacuum, with no ions, light or solvent", "equation": "(*O)₃Si(CH₃) + HCl(g) → (*O)₃SiCl + CH₄(g)", "notation": "A star marks an atom that is bound to the rest of the solid, a dot a dangling bond, and (g) one molecule or atom in the gas.", "surface": "amorphous SiO₂ with 4.1 Si–CH₃ per nm². The values are those of this slab's site 1 alone, and a glass's other sites can differ widely, even with the same formula.", "molecules": ["HCl, hydrogen chloride"], "series": [{"series": "A molecule breaks one of a surface atom's bonds (the proton's relay: none; the surface: amorphous SiO₂ with 4.1 Si–CH₃ per nm²; the site: 1; the bond: to CH₃; the atom's end groups: (CH₃); the atom's bonds to the solid: 3)", "what_changes": "the etchant", "here": "HCl"}, {"series": "A molecule breaks one of a surface atom's bonds (the etchant: HCl; the proton's relay: none; the atom's end groups: (CH₃); the atom's bonds to the solid: 3; the kind of bond: an end group's)", "what_changes": "the surface and its site", "here": "amorphous SiO₂ with 4.1 Si–CH₃ per nm²; site 1; (*O)₃Si(CH₃); bond to CH₃"}], "method": {"slab": "The slab was cut from a glass that the learned potential PET-MAD-S 1.6 quenched from the melt, and that r²SCAN+rVV10 relaxed to zero stress. Its lower part is held, and the cut bonds there are capped with H or OH. That potential chose which silanols to condense, and annealed the top, and r²SCAN+rVV10 then chose among several forms. CH₃ took the place of every silanol's OH, and one Si bears two. For this record DFT relaxed all but the 34 held atoms of the slab's 113 (Si₂₉C₆H₂₄O₅₄), in a periodic cell of 12.05 by 12.04 Å at 91° (1.45 nm²) that is 27.5 Å high. The cell's sides and the held atoms' places were set beforehand, with our DFT code, another plane-wave PAW code.", "dft": "Plane-wave PAW DFT in VASP 6.6.1, with a cutoff of 500 eV, the Γ point alone, Gaussian smearing of 0.01 eV and a dipole correction. Each gas is one molecule in a box, at the same cutoff. The PAW datasets are VASP's C_GW_new, Cl_h, H_GW, O_GW_new and Si, whose projectors are applied in real space on slabs. Structures were converged on r²SCAN+rVV10's own forces, to 0.03 eV/Å unless a doubt says otherwise, by our optimiser, in which a learned potential only chooses the next point. Each energy is then a single point from a fresh start, with its total moment held at a whole number. Where a closed shell on a slab had orbitals that polarise easily, or a narrow gap, a start with opposed moments was tried too, and a triplet if that won, if the gap was narrow or, in r²SCAN+rVV10, if one atom had filled and empty levels close together. A molecule with a small gap was tried at other total moments. Other methods began from r²SCAN+rVV10's moments, and on a slab kept an open shell's total. The lowest state is given, and that search can miss a lower one. The values in HSE06-D3(BJ), rev-vdW-DF2 and RPBE are such single points on r²SCAN+rVV10's structures, and not those methods' own minima or saddles. RPBE has no dispersion term, so can put a state that dispersion binds, as it does a large adsorbed molecule, far too high. Short launches in RPBE start each run, seed its spins, and print the charges of r²SCAN+rVV10's orbitals, which they then hold still. Their energies and forces, of which VASP can warn, aren't used. HSE06's exact exchange is on VASP's coarser grid (PRECFOCK = Fast), which by an estimate puts about 1% of such cases off by 0.02 to 0.05 eV, or over 10% of a small value.", "search": "Paths were searched with the potential PET-MAD (PET-MAD-S 1.6, learned from r²SCAN without spin), with D3(BJ) added. From 1 choice of reacting atoms it relaxed 97 poses with the bonds half made, tried to climb from 3 of them to saddles, and drove the bonds from 10 other starts, and found 13 paths, repeats included. 2 of the lowest paths were then tried in DFT. The record gives one that runs downhill from the gas if there is one, and otherwise the lowest, preferring those without side reactions. Each saddle has a negative curvature in DFT, and was followed down on both sides. A lower path, or another reaction altogether, may exist. Any barrier between the gas and the path's start wasn't searched for in DFT. Beside those counts, a second search from 23 new starts, with another learned potential, offered DFT one further path. The path that is given came from it. The lowest product was also sought by a second search, from new starts.", "clusters": "A value “on a cluster” is the slab's in HSE06-D3(BJ), plus the named method's less HSE06-D3(BJ)'s on CH7ClO3Si, which is cut from each structure around the reacting atoms, with H on its 3 cut bonds. A gas is its own cluster. Those runs are PySCF's, all-electron and scalar-relativistic (X2C), with density fitting and no counterpoise correction. The functionals are in x2c-TZVPPall with added diffuse functions, and the VV10 and rVV10 terms are evaluated on densities that were converged without them. CCSD(T) is on restricted Hartree–Fock orbitals in x2c-TZVPPall, with a frozen core, and without the empty natural orbitals that MP2 and HSE06 hardly fill. MP2 adds those orbitals and the step to x2c-QZVPPall with diffuse functions, without extrapolating. Whatever the cluster leaves out, such as most of a molecule's binding by dispersion, stays the hybrid's. As a test of the cut, the change from r²SCAN+rVV10 to HSE06-D3(BJ) in the barrier differs by 0.01 eV between cluster and slab, or 0% of that value. In six steps of deposition, ωB97M-V's values on a cluster lay a mean 0.07 eV (6%) from its values on the whole slab in our DFT code, mostly binding more, and 0.19 eV (25%) for one adsorption.", "zero_point_terms": "They are harmonic, from the vibrations of 10 atoms at and around the reacting bonds, with all the others held. DFT's are from central differences of 0.03 Å, which soften the turning of an X–H, so that a free H₂'s or HF's reads up to about 200i cm⁻¹. "}, "known_errors": ["Where 17 saddles from the same search were set against experiments, mostly for small molecules on silicon and metals, r²SCAN+rVV10's energy from the gas was off by 0.38 eV on average (70% of their mean size), and too low in 16. Against seven measured activation energies of eliminations from silanes, halodisilanes and germanes in the gas, r²SCAN+rVV10 with zero-point terms was off by 0.18 eV on average (8%), and missed our mark on the changes between like reactions (0.28 eV off, or about 100% of their mean size). On those molecules ωB97M-V (7%) and CCSD(T) (5%) met our marks. The highest step of one atom's removal didn't predict the measured activation energies of eight whole etches of Si and SiO₂, and missed our mark. Three of those, all by halogens or their atoms, had a stage for which no path to a stable product was found, and the other five were off by 0.8 eV on average (about 80%). These checks, and any counts of repeated searches, are from calculations in our DFT code, another code. The quickest 26 of 28 steps that were searched afresh in both codes had the same sort of outcome, though in one a search found only a part of the path. Their r²SCAN+rVV10 barriers and other energies differed by a mean 0.018 eV (under 2%), and by at most 0.05 eV but for two reaction energies (0.13 and 0.28 eV), whose searches probably found different products. The other 2 weren't compared.", "In a random 44 steps with a whole barrier, a harder search from another seed moved that by a mean 0.04 eV (3%), and lowered no highest saddle by over 0.05 eV, but in two it found only a barrier 0.3 or 0.5 eV (5 or 48%) higher. Of eight with a partial or stray path, it lowered one by 1.05 eV (75% of those barriers' mean). Of 11 with no barrier, it gave a saddle in one. ", "Energies are electronic ones, extrapolated to no smearing, with no zero-point, thermal or entropy terms and no spin–orbit coupling. They hold for this slab and coverage, and the slab's size wasn't varied for this case."], "doubts": ["This is one patch of 1.5 nm² of one glass, whose sites differ from each other and from other patches'. It has strained small rings, and hollows about 5 Å deep. Its CH₃ are crowded, so taking one off can also release strain."], "reacting_bonds": {"mechanism_searched": "The reacting Si atom gains Cl, and the C atom from which it parts gains H.", "site_and_mechanism": "directly", "bonds_to_form": ["Si79–Cl114", "C90–H115"], "bonds_to_break": ["Cl114–H115", "Si79–C90"]}, "outcome": "One saddle was found on the path.", "values": [{"quantity": "barrier", "definition": "The energy of the saddle less that of the path's start.", "eV": {"r²SCAN+rVV10": 1.89, "CCSD(T) on a cluster": 2.23, "HSE06-D3(BJ)": 2.0, "rev-vdW-DF2": 1.88, "RPBE": 2.05, "ωB97M-V on a cluster": 2.12}, "agreement": "The slab's 3 methods with dispersion span 0.12 eV, or 6% of r²SCAN+rVV10's value.", "zero_point_term_to_add_eV": {"r²SCAN+rVV10": -0.03}}, {"quantity": "saddle's energy from the gas", "definition": "The energy of the saddle less that of the reactants apart. It's negative where the saddle lies below the gas's level.", "eV": {"r²SCAN+rVV10": 1.57, "CCSD(T) on a cluster": 1.93, "HSE06-D3(BJ)": 1.67, "rev-vdW-DF2": 1.56, "RPBE": 2.02, "ωB97M-V on a cluster": 1.82}, "agreement": "The slab's 3 methods with dispersion agree on the sign, and span 0.11 eV, or 7% of r²SCAN+rVV10's value. RPBE, without dispersion, has the same sign as r²SCAN+rVV10.", "zero_point_term_to_add_eV": {"r²SCAN+rVV10": 0.02}}, {"quantity": "reverse barrier", "definition": "The energy of the saddle less that of the path's end.", "eV": {"r²SCAN+rVV10": 2.83, "CCSD(T) on a cluster": 3.19, "HSE06-D3(BJ)": 2.93, "rev-vdW-DF2": 2.77, "RPBE": 2.95, "ωB97M-V on a cluster": 3.07}, "agreement": "The slab's 3 methods with dispersion span 0.16 eV, or 6% of r²SCAN+rVV10's value.", "zero_point_term_to_add_eV": {"r²SCAN+rVV10": -0.07}}, {"quantity": "adsorption energy", "definition": "The energy of the path's start less that of the reactants apart. It's negative where the gas binds, before it reacts. Only places near the reacting sites were searched.", "eV": {"r²SCAN+rVV10": -0.32, "CCSD(T) on a cluster": -0.29, "HSE06-D3(BJ)": -0.33, "rev-vdW-DF2": -0.31, "RPBE": -0.04, "ωB97M-V on a cluster": -0.31}, "agreement": "The slab's 3 methods with dispersion agree on the sign, and span 0.02 eV, or 6% of r²SCAN+rVV10's value. RPBE, without dispersion, has the same sign as r²SCAN+rVV10.", "zero_point_term_to_add_eV": {"r²SCAN+rVV10": 0.04}}, {"quantity": "reaction energy", "definition": "The energy of the products apart less that of the reactants apart. It's negative where the step releases energy. The surface after was relaxed from this path's end, and may not be in its lowest form.", "eV": {"r²SCAN+rVV10": -1.05, "CCSD(T) on a cluster": -1.02, "HSE06-D3(BJ)": -1.02, "rev-vdW-DF2": -0.99, "RPBE": -1.0, "ωB97M-V on a cluster": -1.02}, "agreement": "The slab's 3 methods with dispersion agree on the sign, and span 0.06 eV, or 6% of r²SCAN+rVV10's value. RPBE, without dispersion, has the same sign as r²SCAN+rVV10.", "zero_point_term_to_add_eV": {"r²SCAN+rVV10": 0.07}}, {"quantity": "reaction energy before anything leaves", "definition": "The energy of the path's end less that of the reactants apart.", "eV": {"r²SCAN+rVV10": -1.26, "CCSD(T) on a cluster": -1.26, "HSE06-D3(BJ)": -1.26, "rev-vdW-DF2": -1.21, "RPBE": -0.93, "ωB97M-V on a cluster": -1.26}, "agreement": "The slab's 3 methods with dispersion agree on the sign, and span 0.05 eV, or 4% of r²SCAN+rVV10's value. RPBE, without dispersion, has the same sign as r²SCAN+rVV10.", "zero_point_term_to_add_eV": {"r²SCAN+rVV10": 0.08}}, {"quantity": "desorption energy of what leaves", "definition": "The energy of the products apart less that of the path's end. It includes the surface's relaxation afterwards, and no barrier to it was searched for.", "eV": {"r²SCAN+rVV10": 0.2, "CCSD(T) on a cluster": 0.24, "HSE06-D3(BJ)": 0.25, "rev-vdW-DF2": 0.22, "RPBE": -0.07, "ωB97M-V on a cluster": 0.24}, "agreement": "The slab's 3 methods with dispersion agree on the sign, and span 0.05 eV, or 25% of r²SCAN+rVV10's value. RPBE, without dispersion, has the opposite sign to r²SCAN+rVV10.", "zero_point_term_to_add_eV": {"r²SCAN+rVV10": -0.02}}], "rate_constants": {"about": "log₁₀ of rates in s⁻¹ over one saddle at one site, by harmonic transition-state theory. Each takes its method's energies, and r²SCAN+rVV10's quantum vibrations of the atoms that the zero-point terms cover, with those under 50 cm⁻¹ raised to that. The spread is that of the methods with dispersion. It isn't the whole error, since tunnelling, other paths, anharmonic motion and the other atoms' entropy are left out. None is given where a barrier is too low for the theory, or from a molecule that the method binds by under 3kT. They haven't been checked against measurements, and aren't rates of growth or etching.", "tables": [{"of": "From the gas over the saddle. It's for a free site and an ideal gas at 1 Torr, and holds while adsorbed molecules mostly desorb again. None is given where they would mostly fill the site.", "rates": [{"celsius": 25, "log10_per_second": {"r²SCAN+rVV10": -24.2, "CCSD(T) on a cluster": -30.4, "HSE06-D3(BJ)": -25.9, "rev-vdW-DF2": -24.1, "RPBE": -31.7, "ωB97M-V on a cluster": -28.4}, "spread_in_decades": 6.3}, {"celsius": 250, "log10_per_second": {"r²SCAN+rVV10": -12.7, "CCSD(T) on a cluster": -16.2, "HSE06-D3(BJ)": -13.7, "rev-vdW-DF2": -12.7, "RPBE": -17.0, "ωB97M-V on a cluster": -15.1}, "spread_in_decades": 3.5}, {"celsius": 600, "log10_per_second": {"r²SCAN+rVV10": -6.5, "CCSD(T) on a cluster": -8.6, "HSE06-D3(BJ)": -7.1, "rev-vdW-DF2": -6.5, "RPBE": -9.1, "ωB97M-V on a cluster": -7.9}, "spread_in_decades": 2.1}]}, {"of": "From the path's start over the saddle. The molecule can desorb instead, so this doesn't rank gases by how readily they react.", "rates": [{"celsius": 25, "log10_per_second": {"r²SCAN+rVV10": -19.7, "CCSD(T) on a cluster": -25.4, "HSE06-D3(BJ)": -21.6, "rev-vdW-DF2": -19.5, "RPBE": null, "ωB97M-V on a cluster": -23.6}, "spread_in_decades": 5.9}, {"celsius": 250, "log10_per_second": {"r²SCAN+rVV10": -6.3, "CCSD(T) on a cluster": -9.5, "HSE06-D3(BJ)": -7.3, "rev-vdW-DF2": -6.2, "RPBE": null, "ωB97M-V on a cluster": -8.5}, "spread_in_decades": 3.3}, {"celsius": 600, "log10_per_second": {"r²SCAN+rVV10": 0.9, "CCSD(T) on a cluster": -1.1, "HSE06-D3(BJ)": 0.2, "rev-vdW-DF2": 0.9, "RPBE": null, "ωB97M-V on a cluster": -0.5}, "spread_in_decades": 2.0}]}, {"of": "Backwards from the path's end over the saddle. The molecule can desorb instead, so this doesn't rank gases by how readily they react.", "rates": [{"celsius": 25, "log10_per_second": {"r²SCAN+rVV10": -36.2, "CCSD(T) on a cluster": -42.3, "HSE06-D3(BJ)": -37.9, "rev-vdW-DF2": -35.2, "RPBE": null, "ωB97M-V on a cluster": -40.3}, "spread_in_decades": 7.1}, {"celsius": 250, "log10_per_second": {"r²SCAN+rVV10": -16.5, "CCSD(T) on a cluster": -20.0, "HSE06-D3(BJ)": -17.5, "rev-vdW-DF2": -15.9, "RPBE": null, "ωB97M-V on a cluster": -18.8}, "spread_in_decades": 4.1}, {"celsius": 600, "log10_per_second": {"r²SCAN+rVV10": null, "CCSD(T) on a cluster": null, "HSE06-D3(BJ)": -6.6, "rev-vdW-DF2": null, "RPBE": null, "ωB97M-V on a cluster": null}}]}]}, "notes": ["A separate search over sites and conformers found no product of this equation alone that lies more than 0.05 eV below this path's."], "states": {"about": "All of these are r²SCAN+rVV10's, unless a key names another method. An atom's number is its place in the cell, and a bonded neighbour is any atom within about 1.3 times the sum of the covalent radii, which at a saddle can be a mere contact. Energies count from the surface before the step, with any arriving gas far away. An imaginary wavenumber is from DFT's curvature along a direction that the optimiser's model gave, so its size is roughly a lower limit. Stiff vibrations are the harmonic ones above 1300 cm⁻¹, of the atoms around the reacting bonds alone. A slab's gap and edges are those of the whole thin slab at its k-points, surface states and underside included, so they aren't the material's own. Where a molecule has no bound empty level, its LUMO is a state of its box. The dipole is the whole cell's, and is positive where its positive end is on top. Bader's charges are from VASP's smooth valence density, in basins that critic2 found, and in tests lay up to 0.23 e from those of our DFT code (about 6% of Si's, and 10% of H's). ", "in_order": [{"state": "the surface before the step", "is": "a minimum", "lengths_Å": {"Si79–C90": 1.85}, "stiff_vibrations_per_cm": [1448, 1453, 3032, 3105, 3135], "bonded_neighbours_Å": {"Si79": "O70 1.62, O80 1.64, O68 1.67, C90 1.85", "C90": "H91 1.09, H92 1.09, H93 1.09, Si79 1.85"}, "bader_charges_e": {"Si79": 3.11, "C90": -0.66}, "gap_eV": {"r²SCAN+rVV10": 6.14, "HSE06-D3(BJ)": 6.96}, "band_edges_from_the_vacuum_eV": {"r²SCAN+rVV10": {"highest_filled": -7.25, "lowest_empty": -1.11}, "HSE06-D3(BJ)": {"highest_filled": -7.94, "lowest_empty": -0.98}}, "dipole_e_Å": 0.11}, {"state": "the arriving gas", "is": "a molecule of HCl", "lengths_Å": {"Cl114–H115": 1.28}, "stiff_vibrations_per_cm": [2979], "bonded_neighbours_Å": {"Cl114": "H115 1.28", "H115": "Cl114 1.28"}, "bader_charges_e": {"Cl114": -0.3, "H115": 0.3}, "homo_lumo_gap_eV": {"r²SCAN+rVV10": 7.79, "HSE06-D3(BJ)": 8.3}}, {"state": "the path's start", "is": "a minimum", "energy_eV": -0.32, "lengths_Å": {"Si79–Cl114": 3.89, "C90–H115": 3.72, "Cl114–H115": 1.3, "Si79–C90": 1.85}, "stiff_vibrations_per_cm": [1446, 1451, 2702, 3032, 3105, 3139], "bonded_neighbours_Å": {"Si79": "O70 1.64, O80 1.64, O68 1.67, C90 1.85", "C90": "H91 1.09, H92 1.09, H93 1.09, Si79 1.85", "Cl114": "H115 1.30", "H115": "Cl114 1.30"}, "bader_charges_e": {"Si79": 3.1, "C90": -0.69, "Cl114": -0.39, "H115": 0.36, "sum over the atoms from the gas": -0.02}, "gap_eV": {"r²SCAN+rVV10": 6.26, "HSE06-D3(BJ)": 7.11}, "dipole_e_Å": -0.14}, {"state": "the saddle", "is": "a saddle", "energy_eV": 1.57, "lengths_Å": {"Si79–Cl114": 2.64, "C90–H115": 1.27, "Cl114–H115": 1.73, "Si79–C90": 2.17}, "angles_deg": {"H115–Cl114–Si79": 43, "C90–Si79–Cl114": 76, "Cl114–H115–C90": 171, "Si79–C90–H115": 56}, "imaginary_wavenumber_per_cm": 554, "stiff_vibrations_per_cm": [1363, 1439, 1604, 3023, 3113, 3197], "bonded_neighbours_Å": {"Si79": "O70 1.60, O80 1.62, O68 1.68, H115 1.81, C90 2.17, Cl114 2.64", "C90": "H91 1.08, H92 1.09, H93 1.10, H115 1.27, Si79 2.17", "Cl114": "Si79 2.64", "H115": "C90 1.27, Si79 1.81"}, "bader_charges_e": {"Si79": 3.12, "C90": -0.55, "Cl114": -0.66, "H115": 0.19}, "gap_eV": {"r²SCAN+rVV10": 5.25, "HSE06-D3(BJ)": 6.07}, "dipole_e_Å": -0.39}, {"state": "the path's end", "is": "a minimum", "energy_eV": -1.26, "lengths_Å": {"Si79–Cl114": 2.05, "C90–H115": 1.09, "Cl114–H115": 3.68, "Si79–C90": 5.62}, "bonded_neighbours_Å": {"Si79": "O70 1.60, O80 1.63, O68 1.65, Cl114 2.05", "C90": "H115 1.09, H91 1.09, H92 1.09, H93 1.09", "Cl114": "Si79 2.05", "H115": "C90 1.09"}, "bader_charges_e": {"Si79": 3.16, "C90": 0.12, "Cl114": -0.76, "H115": -0.01}, "gap_eV": {"r²SCAN+rVV10": 6.16, "HSE06-D3(BJ)": 7.03}, "dipole_e_Å": -0.1}, {"state": "the surface after the step", "is": "a minimum", "lengths_Å": {"Si79–Cl114": 2.05}, "bonded_neighbours_Å": {"Si79": "O70 1.60, O80 1.63, O68 1.65, Cl114 2.05", "Cl114": "Si79 2.05"}, "bader_charges_e": {"Si79": 3.16, "Cl114": -0.76}, "gap_eV": {"r²SCAN+rVV10": 6.16, "HSE06-D3(BJ)": 7.02}, "band_edges_from_the_vacuum_eV": {"r²SCAN+rVV10": {"highest_filled": -7.52, "lowest_empty": -1.35}, "HSE06-D3(BJ)": {"highest_filled": -8.21, "lowest_empty": -1.19}}, "dipole_e_Å": -0.09}, {"state": "the leaving gas", "is": "a molecule of CH₄", "lengths_Å": {"C90–H115": 1.09}, "bonded_neighbours_Å": {"C90": "H91 1.09, H115 1.09, H92 1.09, H93 1.09", "H115": "C90 1.09"}, "bader_charges_e": {"C90": 0.23, "H115": -0.06}, "homo_lumo_gap_eV": {"r²SCAN+rVV10": 9.7, "HSE06-D3(BJ)": 10.16}}]}, "structures": {"about": "Positions in Å of the reacting groups and the atoms that hold them, with the vacuum along +z. The minima and saddles are r²SCAN+rVV10's. The slab is periodic in its plane, so two bonded atoms may be printed a cell apart.", "the path's start": "O68 11.72 6.19 13.45; O70 9.74 6.97 15.01; Si79 11.35 6.64 15.01; O80 12.11 8.04 15.39; C90 11.95 5.41 16.25; H91 11.99 4.38 15.89; H92 12.97 5.70 16.54; H93 11.34 5.44 17.16; Cl114 9.39 8.66 17.69; H115 9.45 8.15 16.50", "the saddle": "O68 11.76 6.22 13.48; O70 9.74 7.01 14.77; Si79 11.30 6.70 15.02; O80 12.22 7.96 15.46; C90 12.46 5.05 15.82; H91 12.25 4.28 15.09; H92 13.39 5.58 15.63; H93 12.59 4.57 16.80; Cl114 10.50 6.51 17.53; H115 11.55 5.64 16.46", "the path's end": "O68 11.72 6.21 13.44; O70 9.72 6.94 15.01; Si79 11.31 6.71 14.96; O80 12.09 8.07 15.36; C90 15.53 3.01 15.26; H91 15.80 2.05 15.70; H92 16.16 3.20 14.39; H93 15.68 3.81 16.00; Cl114 12.01 5.35 16.33; H115 14.49 3.00 14.96"}, "run_times": ["search for the step's paths with the learned potential PET-MAD and D3(BJ) (115 atoms): 1,515 s on 16 vCPUs (AMD EPYC).", "starts for a second search with the learned potential PET-MAD and D3(BJ) (115 atoms): 449 s on 8 vCPUs (AMD EPYC).", "searches for saddles and their ends with a learned potential, and not DFT (115 atoms): 38 s on one shared H100.", "single points on a second search's paths with the learned potential PET-MAD and D3(BJ) (115 atoms): 84 s on 4 vCPUs (AMD EPYC).", "search for the lowest product with the learned potential PET-MAD and D3(BJ) (115 atoms): 453 s on 16 vCPUs (AMD EPYC).", "first guesses at the step's saddles with the learned potential PET-MAD and D3(BJ) (115 atoms): 288 s on 16 vCPUs (Intel Xeon).", "relaxations with a learned potential, and not DFT (110 atoms): 27 s on one shared H100.", "checks of the proposed structures with the learned potential PET-MAD and D3(BJ) (115 atoms): 51 s on 8 vCPUs (AMD EPYC).", "single points of a molecule or a capped cluster in HSE06-D3(BJ), ωB97M-V, r²SCAN+rVV10, in a triple-zeta basis, in PySCF, 7 runs (2 to 13 atoms): 6 to 151 s each on 8 vCPUs (AMD EPYC).", "CCSD(T) of a molecule or a capped cluster in a triple-zeta basis, with MP2 in a quadruple-zeta one, in PySCF, 7 runs (2 to 13 atoms): 8 to 165 s each on 8 vCPUs (AMD EPYC)."]}